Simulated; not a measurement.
{"formula": "Ba5Au4Zn", "space_group": "P4/mmm", "property": "orbital make-up of the electronic states", "method": {"name": "r²SCAN, with Löwdin's projections of the states", "program": "our DFT code", "known_error": "In our tests on 61 crystals, our DFT code and VASP agreed within 0.05 eV on a centre and 1 point on a share nine times in ten, but another choice of orbitals often changes a share by 10 to 60% of itself, and typically moves a centre by 0.1 eV, or by 0.3 for an early metal's d and 0.7 for a metal's p."}, "notes": ["Our DFT code projects the states on free atoms' orbitals, made orthogonal by Löwdin's method, and our own script averages over energy, so counts and shares are approximate.", "A shell's centre is the mean energy of the middle 80% of its filled states, over all its element's atoms, and its marks are the means around their 10% and 90% points. Its count includes its share of the bonds, so a formally empty shell has one too.", "In our tests against measurement (in arXiv:1505.05245 and arXiv:2007.11150), r²SCAN put the d states of Zn and Cd 1.6 to 3.2 eV too high.", "Energies are from the Fermi level, and states are counted down to −12 eV, or −17 for Ba 5p and Zn 3d. A shell may have gaps between its marks, so its centre is a mean and needn't be a level. Weight in a distant band can pull a mark far out, and the centre too.", "Densities of states are of both spins, and are converged to about 5%, except beside narrow peaks and in dips. Those at the Fermi level are averaged over about 0.1 eV, so beside a steep edge they take in its tail.", "The rest of the states lies in shells that aren't named, such as most elements' outer s, or in no orbital, as between the atoms. Most metals' empty p shells aren't projected on, so their neighbours' counts and shares take in part of that weight.", "The empty d shell of Ba is projected on for the shares, and not for the counts.", "The d shell of Ba is wide enough to take in part of the neighbours' states, so its weight at the Fermi level can be too high.", "These states are calculated without spin–orbit coupling, which would split Au 5d and Ba 5p."], "structure": {"cell": {"a": 4.002, "c": 20.051}, "sites": [["Ba", "1a", 0, 0, 0], ["Ba", "2g", 0, 0, 0.1986], ["Ba", "2g", 0, 0, 0.3962], ["Au", "2h", 0.5, 0.5, 0.0993], ["Au", "2h", 0.5, 0.5, 0.2978], ["Zn", "1d", 0.5, 0.5, 0.5]], "relaxed_in": "r²SCAN", "starting_structure": "a calculated one from the Alexandria database"}, "values": {"filled_shells": {"Ba 5p": {"electrons_per_atom": 6.0, "centre_eV": -14.29, "lower_mark_eV": -14.7, "upper_mark_eV": -13.9}, "Au 5d": {"electrons_per_atom": 9.9, "centre_eV": -4.55, "lower_mark_eV": -4.9, "upper_mark_eV": -4.2}, "Zn 3d": {"electrons_per_atom": 10.0, "centre_eV": -7.23, "lower_mark_eV": -7.3, "upper_mark_eV": -7.2}}, "states_at_the_fermi_level_per_eV_per_atom": 0.82, "mean_states_per_eV_per_atom_in_ranges_from_the_fermi_level": {"−1.5 to 0 eV": 0.4, "−0.3 to 0 eV": 0.8, "0 to 0.3 eV": 0.87, "0 to 1.5 eV": 0.88}, "shares_at_the_fermi_level_percent": {"Ba 5d": 65, "Au 5d": 3, "the rest": 33}, "states_at_the_fermi_level_per_eV_per_atom_of_its_element": {"Ba 5d": 1.06, "Au 5d": 0.054, "Zn 3d": 0.007}}, "ground_state": {"method": "r²SCAN", "program": "our DFT code", "energy_above_hull_meV_per_atom": 36, "magnetic_order": "none"}, "notes_on_the_results": {"notes": ["Within 1.5 eV of the Fermi level the density of states, per eV and atom and averaged over about 0.1 eV, is highest (1.52) at +1.40 eV. Within 1.5 eV of the Fermi level it is lowest (0.036) at the lower end of that range."]}, "run_times": {"this_property": ["Our DFT code, r²SCAN single point with density of states, 2 runs (10 atoms, 243 k-points, 1,024-point k-mesh for the density of states): 29 to 32 s each on 16 vCPUs (AMD EPYC).", "Of these, the runs added for the analysis of the shells (methods run: r²SCAN) used 8.5 vCPU-minutes.", "Of these, the runs added for the analysis of the Fermi level (methods run: r²SCAN) used 7.7 vCPU-minutes.", "A calculation may also rest on runs that weren't added for it."]}}